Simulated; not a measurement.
{"formula": "ZnZrN2", "space_group": "P3m1", "property": "point defect", "of": {"defect": "Co on Zr's site"}, "method": {"name": "r²SCAN supercell at one k-point, searched from several starting structures in PBEsol, relaxed in VASP, given its energies by single points in our DFT code, corrected for its size, and set against HSE06's band edges", "program": "VASP 6.6.1 for the supercells' structures, with our DFT code for their energies, our DFT code for the band edges and the permittivity, and pydefect 0.10.1 for the correction", "known_error": "Twenty-nine levels of Ti to Cu, nearly all in tetrahedral semiconductors, were 0.2 eV from measured ones on average, but both in gaps of over 3.5 eV were 0.8 too high; formation energies were 0.5 eV off for Schottky and Frenkel pairs, nearly all in halides, and a like calculation of neutral oxygen vacancies was 0.8 eV off. All those tests but the oxygen vacancies' had VASP's energies for the supercells, and not our DFT code's. The cells weren't relaxed again in our DFT code, which would usually change the energies only slightly. A capture's relaxation and emission peak are more sensitive to that."}, "notes": ["Charges from +3 to −3 were calculated, in a supercell of 72 atoms whose images lie 9.8 Å apart. There, at one mean-value k-point, away from Γ, VASP relaxed 39 defect structures with PBEsol, and then, with r²SCAN, the best at each charge that the defect held. A relaxation stops, often at its first step in the second functional, once it is predicted to gain under 4 meV more in the first or 8 meV in the second, and that gain is counted. One that runs out of steps may have up to 50 meV left. The size correction (after Kumagai and Oba) uses a static permittivity of 14 to 48 by axis.", "The remaining notes are on the crystal's structure and ground state.", "The gap in r²SCAN is typically 20 to 30% too narrow, by our tests."], "caution": "Some of these results are doubtful; see the notes after them.", "values": {"host_band_gap_eV": 3.21, "stable_charges": [3, 2, 1, 0, -1, -2, -3], "transition_levels": [{"charges": "+3/+2", "above_valence_band_eV": 0.29, "below_conduction_band_eV": 2.92}, {"charges": "+2/+1", "above_valence_band_eV": 0.29, "below_conduction_band_eV": 2.92}, {"charges": "+1/0", "above_valence_band_eV": 0.56, "below_conduction_band_eV": 2.65}, {"charges": "0/-1", "above_valence_band_eV": 0.74, "below_conduction_band_eV": 2.47}, {"charges": "-1/-2", "above_valence_band_eV": 1.33, "below_conduction_band_eV": 1.88}, {"charges": "-2/-3", "above_valence_band_eV": 2.79, "below_conduction_band_eV": 0.42}], "formation_energy_with_fermi_level_at_valence_band_top_eV": {"+3": 2.93, "+2": 3.22, "+1": 3.51, "0": 4.07, "-1": 4.82, "-2": 6.15, "-3": 8.94}, "formation_energy_with_fermi_level_in_mid_gap_eV": 2.94, "growth_for_these_energies": {"chemical_potentials_from_elements_at_0_K_eV": {"Co": -0.66, "Zr": -3.66}, "in_equilibrium_with": ["elemental Zn", "solid Zr₃N₄ from the Materials Project", "solid CoZn₁₃ from the Materials Project"]}, "unpaired_electrons": {"+3": null, "+2": 3, "+1": null, "0": null, "-1": null, "-2": 3, "-3": 2}, "capture_of_a_carrier": {"charge_before": -1, "captures": "electron", "zero_phonon_line_eV": 1.88, "relaxation_energy_eV": 0.51, "mean_phonon_energy_meV": 63, "huang_rhys_factor": null, "classical_barrier_to_nonradiative_capture_eV": null, "emission_peak_if_radiative_eV": 1.36, "emission_width_at_300_K_eV": 0.46}}, "structure": {"cell": {"a": 3.279, "c": 5.274}, "sites": [["Zn", "1a", 0, 0, 0], ["Zr", "1b", "1/3", "2/3", 0.4479], ["N", "1a", 0, 0, 0.6332], ["N", "1c", "2/3", "1/3", 0.1898]], "relaxed_in": "r²SCAN", "starting_structure": "a calculated one from the Materials Project"}, "ground_state": {"method": "r²SCAN", "program": "our DFT code", "energy_above_hull_meV_per_atom": 0, "magnetic_order": "none"}, "notes_on_the_results": {"notes": ["Aligned by the mean electrostatic potential, HSE06's valence-band top lies 0.52 eV below r²SCAN's, and its conduction-band bottom 0.21 eV above r²SCAN's, whose gap is 2.48 eV with the supercell's settings. Unless it is said below, a deep level stays put while those edges move, so its depth changes by that edge's shift.", "The formation energies and levels are from single points in our DFT code with r²SCAN, at the same k-point, on the structures that VASP relaxed: the perfect cell's and the defect's at charges of +3, +2, +1, 0, −1, −2 and −3. The elements' energies are our DFT code's too, as the chemical potentials are. The structures, the spins, the orbitals that decide which states count and the relaxation that follows a capture are VASP's. So are r²SCAN's own gap and band edges above.", "At a charge of −1, with four unpaired electrons and 75% of the atoms' spin on one Co, it has 3 N at 1.88 to 1.98 Å, where Zr had 6 N at 2.13 to 2.33 Å (of which 3 N are now 2.63 to 2.72 Å away), and lies 0.4 Å off the site. At a charge of −2, with three unpaired electrons and 88% of the atoms' spin on one Co, it has 3 N at 2.03 Å, where Zr had 6 N at 2.13 to 2.33 Å (of which 3 N are now 2.67 Å away), and lies 0.4 Å off the site. At a charge of 0, with one unpaired electron and 74% of the atoms' spin on one Co, it has 6 N at 1.88 to 2.44 Å, where Zr had 6 N at 2.13 to 2.33 Å. At a charge of +1, with two unpaired electrons and 65% of the atoms' spin on one Co, it has 5 N at 1.76 to 2.37 Å, where Zr had 6 N at 2.13 to 2.33 Å (of which 1 N is now 2.62 Å away). At a charge of −3, with two unpaired electrons and 92% of the atoms' spin on one Co, it has 3 N at 1.98 Å, where Zr had 6 N at 2.13 to 2.33 Å (of which 3 N are now 3.20 Å away), and lies 1.0 Å off the site.", "By these energies the crystal can't form from N₂ at 1000 K and 1 bar (−1.03 eV for N), so the growth that needs the least of that gas is taken, whether or not it is the best.", "At a charge of −1 the defect can capture an electron from the conduction-band bottom, which frees 1.88 eV. The atoms then move, by 1.4 amu^½ Å in mass-weighted distance, and give 0.51 eV to phonons, so the emission peaks at 1.36 eV. Of that relaxation, 0.19 eV is the correction for the cell's size, mostly for the ions' polarisation beyond it. The motion and its forces are only those within the cell. By the forces that set off that motion, the phonons' mean energy is 63 meV. That makes the band 0.43 eV wide at half its height in the cold, and 0.46 eV at 300 K. The classical barrier to capture and the Huang–Rhys factor are too sensitive to the small forces that were left on the initial structure to be given. Any error in HSE06's gap passes into these energies. Stiff modes rule the phonons' mean energy, so a Huang–Rhys factor made from it would be a lower bound. This isn't the light of a transition within Co's own d or f shells, which wasn't calculated. In our tests in GaN, this method's emission peaks were 0.15 to 0.9 eV too low.", "Where Co has a partly filled d or f shell, its levels are less sure, since r²SCAN misplaces such a shell. The spin isn't settled, since with four unpaired electrons the charge of +1 lies only about 0.10 eV higher than with two; and with five unpaired electrons the charge of 0 lies only about 0.06 eV higher than with one; and with no unpaired electrons the charge of −1 lies only about 0.10 eV higher than with four. At a charge of +3 a state with two unpaired electrons lay lowest in PBEsol, but had some of its charge in a band. So the one that was kept, with no unpaired electrons, may be an excited state, and that charge more stable than it seems. That near the valence-band top, and at so high a charge, (+3/+2) and (+2/+1) may not lie in the gap at all, given the error of the correction for the cell's size.", "With the Fermi level less than 0.23 eV below the conduction-band bottom its energy is below zero, so it would form until it had pushed the Fermi level back.", "The level (+3/+2) lies inside r²SCAN's own valence band, and would leave the gap if it moved with that edge to HSE06's. The level (+2/+1) lies inside r²SCAN's own valence band, and would leave the gap if it moved with that edge to HSE06's. The charges +2 and 0 are stable by 0.09 eV at most, which is within this method's error, so they may not all be stable. Its structure at a charge of +3 and +2 isn't described here, and may differ by bonds that are broken or made. Only the nearest neighbours are listed, so longer bonds may be left out. HSE06 often makes so wide a gap too narrow, by a few tenths of an eV or, in the widest, by over 2 eV, so levels may lie further from one edge or both than is given, and one just inside the true gap may be missed. The edges' error also passes into the formation energies of charged states, and of those with a shallow or localised carrier."]}, "run_times": {"this_property": ["Our DFT code, r²SCAN single point, 9 runs: from 5 s (4 atoms, 240 k-points) to 1.9 min (72 atoms, 1 k-point, spin-polarised) on 4 vCPUs, summing to 10 min.", "Our DFT code, HSE06 single point with band energies, 2 runs (4 atoms, 240 k-points): 15 s (bands at 1 k-point) and 16 s (bands at 2 k-points) on 16 vCPUs (AMD EPYC).", "Our DFT code, r²SCAN single point with band energies (4 atoms, 450 k-points, bands at 4 k-points): 5 s on 4 vCPUs (AMD EPYC).", "Our DFT code, r²SCAN DFPT Γ-point phonons, permittivity and Born charges with their ground state (4 atoms, 240 k-points, further k-points of its own for the field's response): 20 s on 4 vCPUs (AMD EPYC).", "pydefect, finite-size charge corrections, 47 runs: 2 to 4 s each on 4 vCPUs, summing to 1.9 min.", "Its runs, timed or not, include those on the perfect crystal, and any on an element, but not those behind its hull of competing phases."]}}